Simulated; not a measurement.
{"formula": "Mg8Pd2In", "space_group": "C2/m", "property": "orbital make-up of the electronic states", "method": {"name": "r²SCAN, with Löwdin's projections of the states", "program": "our DFT code", "known_error": "In our tests on 61 crystals, our DFT code and VASP agreed within 0.05 eV on a centre and 1 point on a share nine times in ten, but another choice of orbitals often changes a share by 10 to 60% of itself, and typically moves a centre by 0.1 eV, or by 0.3 for an early metal's d and 0.7 for a metal's p."}, "notes": ["Our DFT code projects the states on free atoms' orbitals, made orthogonal by Löwdin's method, and our own script averages over energy, so counts and shares are approximate.", "A shell's centre is the mean energy of the middle 80% of its filled states, over all its element's atoms, and its marks are the means around their 10% and 90% points. Its count includes its share of the bonds, so a formally empty shell has one too.", "Energies are from the Fermi level, and states are counted down to −12 eV, or −17 for In 5s and In 5p. A shell may have gaps between its marks, so its centre is a mean and needn't be a level. Weight in a distant band can pull a mark far out, and the centre too.", "Densities of states are of both spins, and are converged to about 5%, except beside narrow peaks and in dips. Those at the Fermi level are averaged over about 0.1 eV, so beside a steep edge they take in its tail.", "These states are calculated without spin–orbit coupling, which would split In 5p."], "caution": "Some of these results are doubtful; see the notes after them.", "values": {"filled_shells": {"Pd 4d": {"electrons_per_atom": 9.7, "centre_eV": -3.54, "lower_mark_eV": -4.1, "upper_mark_eV": -2.8}, "In 5s": {"electrons_per_atom": 1.7, "centre_eV": -5.63, "lower_mark_eV": -7.5, "upper_mark_eV": -2.3}, "In 5p": {"electrons_per_atom": 3.8, "centre_eV": -2.29, "lower_mark_eV": -4.8, "upper_mark_eV": -0.6}}, "states_at_the_fermi_level_per_eV_per_atom": 0.33, "mean_states_per_eV_per_atom_in_ranges_from_the_fermi_level": {"−1.5 to 0 eV": 0.35, "−0.3 to 0 eV": 0.33, "0 to 0.3 eV": 0.33, "0 to 1.5 eV": 0.38}, "shares_at_the_fermi_level_percent": {"In 5p": 15, "Pd 4d": 4, "In 5s": 2, "the rest": 80}, "states_at_the_fermi_level_per_eV_per_atom_of_its_element": {"Pd 4d": 0.066, "In 5s": 0.068, "In 5p": 0.52}}, "structure": {"cell": {"a": 8.12, "b": 12.018, "c": 4.925, "beta": 103.81}, "sites": [["Mg", "4g", 0, 0.2497, 0], ["Mg", "4i", 0.3828, 0, 0.1929], ["Mg", "8j", 0.1934, 0.1316, 0.578], ["Pd", "4h", 0, 0.3187, 0.5], ["In", "2a", 0, 0, 0]], "relaxed_in": "r²SCAN", "starting_structure": "a calculated one from the Alexandria database"}, "ground_state": {"method": "r²SCAN", "program": "our DFT code", "energy_above_hull_meV_per_atom": 59, "magnetic_order": "none"}, "notes_on_the_results": {"notes": ["Within 1.5 eV of the Fermi level the density of states, per eV and atom and averaged over about 0.1 eV, is highest (0.46) at +0.90 eV. Within 1.5 eV of the Fermi level it is lowest (0.29) at −0.45 eV.", "The rest of the states lies in shells that aren't named, such as most elements' outer s, or in no orbital, as between the atoms. At the Fermi level it is so large that the named shells are a poor description. Most metals' empty p shells aren't projected on, so their neighbours' counts and shares take in part of that weight.", "The remaining notes are on the crystal's structure and ground state.", "Another structure of this formula, one from Alexandria in space group C2/m too but with its atoms arranged differently, lies 47 meV per atom below the crystal."]}, "run_times": {"this_property": ["Our DFT code, r²SCAN single point with density of states (11 atoms, 288 k-points, 1,400-point k-mesh for the density of states): 54 s on 16 vCPUs (Intel Xeon)."]}}